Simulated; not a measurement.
{"formula": "Sc3IrGa2", "space_group": "P4/mmm", "property": "relaxed structure and formation energy", "method": {"name": "r²SCAN", "program": "dft", "known_error": "On alloys and other crystals with few anions or none in our tests, it missed measured formation enthalpies by 0.05 eV per atom and volumes by 1.5% on average. Its competing phases and elements may have used any of our builds. Put on one zero, their energies agreed within 0.13 meV per atom in nine of ten, but about one magnetic run in fifty ended in another state."}, "notes": ["The values with spin–orbit coupling rest on a further run, with no atom moved. All the others leave it out.", "The hull is built from a list of measured and predicted phases of these elements, in the same method. Most of those were relaxed by a learned potential and then loosely by DFT, which in a few left the potential's cell as it was.", "In our tests the cohesive energies of 22 transition metals missed by 0.4 eV per atom on average, and a compound carries its elements' errors in proportion.", "The states at the Fermi level are averaged over about 0.1 eV.", "A label such as Sc1 counts that element's sites, in the structure's order.", "The formation energy is relative to hcp Sc (ferromagnetic in r²SCAN, unlike the real metal; the moments lower that metal by about 40 meV per Sc atom), fcc Ir and α-Ga.", "Our list of phases has no other structure of this formula, so none was compared."], "caution": "Some of these results are doubtful; see the notes after them.", "values": {"formation_energy_eV_per_atom": -0.808, "energy_above_hull_meV_per_atom": 22, "cohesive_energy_eV_per_atom": 4.96, "band_gap_eV": 0.0, "states_at_fermi_level_per_eV_per_atom": 0.4, "unenhanced_sommerfeld_coefficient_mJ_per_K2_per_mol_of_atoms": 0.95, "density_g_per_cm3": 7.2, "volume_Å3_per_atom": 17.94, "magnetic_order": "none", "formation_energy_with_spin_orbit_eV_per_atom": -0.801, "band_gap_with_spin_orbit_eV": 0.0, "states_at_fermi_level_with_spin_orbit_per_eV_per_atom": 0.41, "dimensions_of_bonding": 3, "is_polar": false, "nearest_neighbours_Å": {"Sc–Ir": 2.8, "Sc–Ga": 2.89}, "neighbours": {"Sc1": "8 Ga at 2.89 Å and 6 Sc (4 at 3.31 and 2 at 3.38 Å)", "Sc2": "4 Ir at 2.80 Å, 4 Ga at 2.89 Å and 6 Sc (1 at 3.07, 4 at 3.31 and 1 at 3.38 Å)", "Ir": "8 Sc at 2.80 Å and 2 Ga at 3.23 Å", "Ga": "8 Sc at 2.89 Å, 1 Ir at 3.23 Å and 5 Ga (4 at 3.31 and 1 at 3.38 Å)"}, "shortest_distances_of_other_pairs_Å": {"Ir–Ir": 3.31}, "lowest_mixture_of_other_formulas": [{"formula": "ScGa", "space_group": "Cmcm", "share_of_atoms": 0.667, "formation_energy_eV_per_atom": -0.683, "structure_is_from": "the Materials Project"}, {"formula": "ScIr", "space_group": "Pm-3m", "share_of_atoms": 0.333, "formation_energy_eV_per_atom": -1.122, "structure_is_from": "the Materials Project"}], "energy_above_that_mixture_meV_per_atom": 22}, "structure": {"cell": {"a": 3.308, "c": 9.836}, "sites": [["Sc", "1a", 0, 0, 0], ["Sc", "2g", 0, 0, 0.3438], ["Ir", "1d", 0.5, 0.5, 0.5], ["Ga", "2h", 0.5, 0.5, 0.172]], "relaxed_in": "r²SCAN", "before_relaxation": {"source": "a calculated one from the Alexandria database", "space_group": "P4/mmm", "cell": {"a": 3.332, "c": 9.872}, "sites": [["Sc", "1a", 0, 0, 0], ["Sc", "2g", 0, 0, 0.3452], ["Ir", "1d", 0.5, 0.5, 0.5], ["Ga", "2h", 0.5, 0.5, 0.1725]]}}, "notes_on_the_results": {"notes": ["DFT reaches this structure both by itself and after a learned potential has taken the relaxation's first steps. No distortion of lower symmetry was looked for, except any that an order of spins or orbitals brings, so the crystal may be unstable against one.", "In a separate calculation of its elastic constants at 0 K, a strain lowered the structure's energy, so it came out mechanically unstable. These values are for it undistorted.", "No lower state came from starting with parallel or opposed spins."]}, "run_times": {"relaxation_and_ground_state": ["The learned potential PET-MAD, first guess at the structure, which DFT may not use (6 atoms): 12 s on 4 vCPUs (AMD EPYC).", "r²SCAN single point, 11 runs: from 7 s (6 atoms, 288 k-points, light settings) to 21 s (12 atoms, 144 k-points, spin-polarised, light settings) on 4 vCPUs (AMD EPYC), summing to 2.5 min.", "r²SCAN relaxation, 3 runs (6 atoms): from 10 s (864 k-points, 5 steps) to 18 s (392 k-points, spin-polarised, 9 steps) on 16 vCPUs (AMD EPYC), summing to 43 s.", "r²SCAN relaxation, 2 runs (6 atoms): 7 s (128 k-points, 4 steps) and 14 s (384 k-points, 5 steps) on 4 vCPUs (AMD EPYC).", "r²SCAN single point with band energies (6 atoms, 392 k-points, bands at 205 k-points): 17 s on 4 vCPUs (AMD EPYC).", "r²SCAN single point with density of states (6 atoms, 243 k-points, 1,944-point k-mesh for the density of states): 10 s on 4 vCPUs (AMD EPYC).", "r²SCAN+SOC single point with density of states (6 atoms, 243 k-points, 1,944-point k-mesh for the density of states): 14 s on 16 vCPUs (AMD EPYC).", "Together these used 29 vCPU-minutes."]}}